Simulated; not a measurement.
{"formula": "Ti5CrRu4", "space_group": "P4/mmm", "property": "relaxed structure and formation energy", "method": {"name": "r²SCAN", "program": "dft", "known_error": "On magnetic metals in our tests, it missed measured formation enthalpies by 0.08 eV per atom and volumes by 2% on average. Its competing phases and elements may have used any of our builds. Put on one zero, their energies agreed within 0.13 meV per atom in nine of ten, but about one magnetic run in fifty ended in another state."}, "notes": ["A learned potential took the relaxation's first steps, and DFT finished it. No distortion of lower symmetry was looked for, except any that an order of spins or orbitals brings, so the crystal may be unstable against one.", "The hull is built from a list of measured and predicted phases of these elements, in the same method. Most of those were relaxed by a learned potential and then loosely by DFT, which in a few left the potential's cell as it was.", "In our tests the cohesive energies of 22 transition metals missed by 0.4 eV per atom on average, and a compound carries its elements' errors in proportion.", "The states at the Fermi level are averaged over about 0.1 eV.", "A label such as Ti1 counts that element's sites, in the structure's order.", "Our list of phases has no other structure of this formula, so none was compared.", "r²SCAN puts the magnetic metals Cr, Fe and Co too low in energy beside many of their compounds, so one that has been made can seem unstable, most of all where that element is among its competing phases. In our tests, the formation energies of CoSb, Co₂P, Zr₂Co, HfCo₂, FeGe, FeSi and Cr₃Si lay about 0.1 to 0.2 eV per atom above measured ones, but those of Pt's alloys with Cr or Fe (CrPt₃, FePt, FePt₃ and Fe₃Pt) lay about as far below.", "r²SCAN can give a metal moments that are too large, or that the real one lacks, and can choose the wrong order."], "structure": {"cell": {"a": 3.061, "c": 15.4}, "sites": [["Ti", "1a", 0, 0, 0], ["Ti", "2g", 0, 0, 0.2], ["Ti", "2g", 0, 0, 0.3987], ["Cr", "1d", 0.5, 0.5, 0.5], ["Ru", "2h", 0.5, 0.5, 0.0996], ["Ru", "2h", 0.5, 0.5, 0.2988]], "relaxed_in": "r²SCAN", "before_relaxation": {"source": "a calculated one from the Alexandria database", "space_group": "P4/mmm", "cell": {"a": 3.071, "c": 15.431}, "sites": [["Ti", "1a", 0, 0, 0], ["Ti", "2g", 0, 0, 0.2015], ["Ti", "2g", 0, 0, 0.4015], ["Cr", "1d", 0.5, 0.5, 0.5], ["Ru", "2h", 0.5, 0.5, 0.0999], ["Ru", "2h", 0.5, 0.5, 0.2997]]}}, "values": {"formation_energy_eV_per_atom": -0.662, "energy_above_hull_meV_per_atom": 18, "cohesive_energy_eV_per_atom": 5.87, "band_gap_eV": 0.0, "states_at_fermi_level_per_eV_per_atom": 0.44, "unenhanced_sommerfeld_coefficient_mJ_per_K2_per_mol_of_atoms": 1.03, "density_g_per_cm3": 8.01, "volume_Å3_per_atom": 14.43, "magnetic_order": "ferromagnetic", "kind_of_order_is_decided_in_this_method": true, "net_moment_μB_per_formula_unit": 1.44, "dimensions_of_bonding": 3, "is_polar": false, "nearest_neighbours_Å": {"Ti–Ru": 2.65, "Ti–Cr": 2.67}, "neighbours": {"Ti1": "8 Ru at 2.65 Å and 6 Ti (4 at 3.06 and 2 at 3.08 Å)", "Ti2": "8 Ru (4 at 2.65 and 4 at 2.66 Å) and 6 Ti (5 at 3.06 and 1 at 3.08 Å)", "Ti3": "4 Ru at 2.66 Å, 4 Cr at 2.67 Å and 6 Ti (5 at 3.06 and 1 at 3.12 Å)", "Cr": "8 Ti at 2.67 Å, 4 Cr at 3.06 Å and 2 Ru at 3.10 Å", "Ru1": "8 Ti (4 at 2.65 and 4 at 2.66 Å) and 6 Ru (4 at 3.06 and 2 at 3.07 Å)", "Ru2": "8 Ti (4 at 2.65 and 4 at 2.66 Å), 5 Ru (4 at 3.06 and 1 at 3.07 Å) and 1 Cr at 3.10 Å"}, "lowest_mixture_of_other_formulas": [{"formula": "Ti3Ru2", "space_group": "I4/mmm", "share_of_atoms": 0.5, "formation_energy_eV_per_atom": -0.688, "structure_is_from": "our own calculations"}, {"formula": "TiRu", "space_group": "Pm-3m", "share_of_atoms": 0.4, "formation_energy_eV_per_atom": -0.839, "structure_is_from": "the Materials Project"}, {"formula": "Cr", "share_of_atoms": 0.1}], "energy_above_that_mixture_meV_per_atom": 18}, "notes_on_the_results": {"notes": ["The formation energy is relative to ω-Ti (lower in r²SCAN than its usual form), antiferromagnetic bcc Cr and hcp Ru."]}, "run_times": {"relaxation_and_ground_state": ["The learned potential PET-OMat, first guess at the structure, which DFT may not use (10 atoms): 8 s on 4 vCPUs (AMD EPYC).", "r²SCAN single point, 3 runs (10 atoms): from 12 s (64 k-points, spin-polarised) to 28 s (256 k-points, spin-polarised, light settings) on 4 vCPUs, summing to 52 s.", "r²SCAN single point, 13 runs (spin-polarised): from 10 s (20 atoms, 128 k-points, light settings) to 60 s (40 atoms, 180 k-points) on 16 vCPUs (AMD EPYC), summing to 5.0 min.", "r²SCAN relaxation, 3 runs (spin-polarised): from 16 s (10 atoms, 288 k-points, 5 steps) to 2.6 min (20 atoms, 324 k-points, 4 steps) on 16 vCPUs (AMD EPYC), summing to 4.4 min.", "r²SCAN single point (10 atoms, 256 k-points, spin-polarised, light settings): 47 s on 4 vCPUs (AMD EPYC).", "r²SCAN single point with band energies (10 atoms, 676 k-points, bands at 162 k-points, spin-polarised): 22 s on 16 vCPUs (AMD EPYC).", "Together these used 2.7 vCPU-hours."]}}